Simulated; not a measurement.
{"formula": "YCu2InO4", "space_group": "P-3m1", "property": "band gap", "method": {"name": "HSE06, without phonons or spin–orbit coupling, but for the values that name the coupling", "program": "dft", "known_error": "In our tests on 80 compounds of Cu or Ag, HSE06 missed the measured gap by 0.35 eV on average, and was usually too narrow."}, "notes": ["The remaining notes are on the crystal's structure and ground state.", "r²SCAN binds monovalent Cu in oxides too weakly against divalent Cu and the metal, by about 0.1 eV for each Cu atom in our test against measurement. So it makes Cu₂O unstable against CuO and Cu, though the real one is stable."], "values": {"band_gap_eV": 1.91, "gap_type": "indirect", "valence_top_at": "H", "conduction_bottom_at": "Γ", "least_direct_gap_eV": 2.78, "least_direct_gap_at": "Γ", "band_gap_with_spin_orbit_eV": 1.89}, "structure": {"cell": {"a": 3.428, "c": 11.42}, "sites": [["Y", "1a", 0, 0, 0], ["Cu", "2d", "1/3", "2/3", 0.2528], ["In", "1b", 0, 0, 0.5], ["O", "2d", "1/3", "2/3", 0.0942], ["O", "2d", "1/3", "2/3", 0.4124]], "relaxed_in": "r²SCAN", "starting_structure": "a calculated one from the Open Quantum Materials Database"}, "ground_state": {"method": "r²SCAN", "program": "dft", "energy_above_hull_meV_per_atom": 40, "band_gap_eV": 0.91, "magnetic_order": "none"}, "notes_on_the_results": {"notes": ["The gap with spin–orbit coupling is HSE06's, less the 0.02 eV that the coupling takes from the gap in r²SCAN on this structure."]}, "run_times": {"this_property": ["HSE06 single point with band energies (8 atoms, 144 k-points, bands at 4 k-points): 19 s on 16 vCPUs (AMD EPYC).", "r²SCAN+SOC single point with band energies (8 atoms, 144 k-points, with a search for the band edges over many further k-points): 11 s on 16 vCPUs (AMD EPYC).", "Together these used 8.0 vCPU-minutes.", "Of these, the runs added for a study of the band edges with spin–orbit coupling (methods run: r²SCAN+SOC) used 2.9 vCPU-minutes.", "A calculation may also rest on runs that weren't added for it."]}}